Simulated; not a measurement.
{"formula": "BiCrSbO6", "space_group": "P4_2nm", "property": "relaxed structure and formation energy", "method": {"name": "r²SCAN+U (U = 1 eV on Cr)", "program": "dft", "known_error": "On oxides and halides with a U in our tests, it missed measured formation enthalpies by 0.03 eV per atom and volumes by 1% on average. Its competing phases and elements may have used any of our builds. Put on one zero, their energies agreed within 0.13 meV per atom in nine of ten, but about one magnetic run in fifty ended in another state."}, "notes": ["A learned potential took the relaxation's first steps, and DFT finished it. No distortion of lower symmetry was looked for, except any that an order of spins or orbitals brings, so the crystal may be unstable against one.", "The values with spin–orbit coupling rest on a further run, with no atom moved and the spins started along c. All the others leave it out. In our tests on four compounds of Pb, formation energies lay 0.12 eV per atom below measured enthalpies on average without the coupling, and 0.03 below with it.", "The hull is built from a list of measured and predicted phases of these elements, in the same method. Most of those were relaxed by a learned potential and then loosely by DFT, which in a few left the potential's cell as it was.", "The energies of the metals with a U, and of O₂, F₂ and Cl₂, each have a shift that is fitted to measured formation enthalpies.", "A label such as O1 counts that element's sites, in the structure's order.", "Our list of phases has no other structure of this formula, so none was compared.", "A non-collinear magnetic order, of which none was calculated, may be lower.", "Its gap is called direct or indirect in the zone of the magnetic cell, which is twice as large as the crystal's primitive cell and folds its bands.", "In our tests on oxides, the gap in r²SCAN with a U missed measured ones by 0.5 eV on average, and was about as often too wide as too narrow.", "r²SCAN+U can choose the wrong magnetic order, or give one to a crystal that really has none."], "caution": "Some of these results are doubtful; see the notes after them.", "values": {"formation_energy_eV_per_atom": -1.649, "energy_above_hull_meV_per_atom": 121, "band_gap_eV": 0.26, "gap_is_direct": false, "least_direct_gap_eV": 0.32, "density_g_per_cm3": 7.23, "volume_Å3_per_atom": 12.21, "magnetic_order": "antiferromagnetic", "kind_of_order_is_decided_in_this_method": true, "net_moment_μB_per_formula_unit": 0.0, "formation_energy_with_spin_orbit_eV_per_atom": -1.588, "band_gap_with_spin_orbit_eV": 0.26, "dimensions_of_bonding": 3, "is_polar": true, "nearest_neighbours_Å": {"Cr–O": 1.98, "Sb–O": 1.99, "Bi–O": 2.19}, "neighbours": {"Bi": "6 O (2 at 2.19, 2 at 2.22 and 2 at 2.23 Å) [BiO₆ octahedron, angles 76 to 104°]", "Cr": "6 O (2 at 1.98, 2 at 2.01 and 2 at 2.02 Å) [CrO₆ octahedron, angles 72 to 100°]", "Sb": "6 O (2 at 1.99, 2 at 2.00 and 2 at 2.01 Å) [SbO₆ octahedron, angles 73 to 100°]", "O1": "1 Sb at 2.00 Å, 1 Cr at 2.02 Å and 1 Bi at 2.19 Å", "O2": "1 Sb at 1.99 Å, 1 Cr at 2.01 Å and 1 Bi at 2.23 Å", "O3": "1 Cr at 1.98 Å, 1 Sb at 2.01 Å and 1 Bi at 2.22 Å"}, "shortest_distances_of_other_pairs_Å": {"Bi–Cr": 3.18, "Bi–Sb": 3.2, "Cr–Sb": 3.24}, "lowest_mixture_of_other_formulas": [{"formula": "CrSbO4", "space_group": "I4_1md", "share_of_atoms": 0.444, "formation_energy_eV_per_atom": -1.996, "structure_is_by_analogy": true}, {"formula": "Bi6Cr2O15", "space_group": "Ccc2", "share_of_atoms": 0.256, "formation_energy_eV_per_atom": -1.566, "structure_is_from": "the Materials Project"}, {"formula": "BiSbO4", "space_group": "C2/c", "share_of_atoms": 0.222, "formation_energy_eV_per_atom": -1.614, "structure_is_from": "the Materials Project"}, {"formula": "Bi2Cr4O15", "space_group": "P-1", "share_of_atoms": 0.078, "formation_energy_eV_per_atom": -1.592}], "energy_above_that_mixture_meV_per_atom": 121}, "structure": {"cell": {"a": 4.777, "c": 9.63}, "sites": [["Bi", "2a", 0, 0, 0], ["Cr", "2a", 0, 0, 0.3305], ["Sb", "2a", 0, 0, 0.6674], ["O", "4c", 0.1752, 0.1752, 0.5001], ["O", "4c", 0.2032, 0.2032, 0.8174], ["O", "4c", 0.2028, 0.2028, 0.1816]], "relaxed_in": "r²SCAN+U (U = 1 eV on Cr)", "before_relaxation": {"source": "a calculated one from the Alexandria database", "space_group": "P4_2nm", "cell": {"a": 4.844, "c": 9.779}, "sites": [["Bi", "2a", 0, 0, 0], ["Cr", "2a", 0, 0, 0.3307], ["Sb", "2a", 0, 0, 0.6674], ["O", "4c", 0.175, 0.175, 0.5003], ["O", "4c", 0.2021, 0.2021, 0.818], ["O", "4c", 0.2036, 0.2036, 0.1797]]}}, "notes_on_the_results": {"notes": ["Through its 6 O, Bi shares edges with 1 Cr and 1 Sb, and corners with 4 Cr and 4 Sb. Through its 6 O, Cr shares edges with 1 Bi and 1 Sb, and corners with 4 Bi and 4 Sb. Through its 6 O, Sb shares edges with 1 Bi and 1 Cr, and corners with 4 Bi and 4 Cr.", "The formation energy is relative to rhombohedral Bi, Cr's fitted energy, rhombohedral Sb and O₂'s fitted energy.", "Occupations of the d shells' natural orbitals, out of 1 for each spin, with U = 1 eV on Cr: Cr, majority 0.97 × 2, 0.94, 0.30, 0.29 and minority 0.23 × 2, 0.10, 0.09, 0.08.", "The electrons with a U may settle in several states, and this is the lowest that a search found in this cell.", "Spin–orbit coupling changes the gap by at most a third, and on average narrows the direct gaps by under a third of the least one, so the bands are taken not to be inverted by it. Its band edges weren't searched for again with spin–orbit coupling, so its gap with that may be too wide."]}, "run_times": {"relaxation_and_ground_state": ["The learned potential PET-OMat, first guess at the structure, which DFT may not use (18 atoms): 14 s on 4 vCPUs (AMD EPYC).", "r²SCAN+U single point, 7 runs: from 18 s (18 atoms, 128 k-points, light settings) to 36 s (18 atoms, 150 k-points, spin-polarised, light settings) on 4 vCPUs (AMD EPYC), summing to 3.2 min.", "r²SCAN+U single point, 11 runs (spin-polarised): from 17 s (36 atoms, 75 k-points, light settings) to 1.8 min (36 atoms, 216 k-points) on 16 vCPUs (AMD EPYC), summing to 8.2 min.", "r²SCAN+U search for the lowest filling of the orbitals, 2 runs (spin-polarised, light settings): 14 s (18 atoms, 18 k-points) and 22 s (36 atoms, 6 k-points) on 4 vCPUs (AMD EPYC).", "r²SCAN+U relaxation, 3 runs (spin-polarised): from 31 s (18 atoms, 192 k-points, 6 steps) to 1.7 min (36 atoms, 96 k-points, 7 steps) on 16 vCPUs (AMD EPYC), summing to 3.1 min.", "r²SCAN+U single point with band energies, 4 runs (36 atoms, spin-polarised): from 41 s (45 k-points, bands at 15 k-points) to 3.2 min (216 k-points, bands at 88 k-points) on 16 vCPUs (AMD EPYC), summing to 8.5 min.", "r²SCAN+U+SOC single point with band energies (36 atoms, 45 k-points, bands at 15 k-points): 8.9 min on 16 vCPUs (AMD EPYC).", "Together these used 7.9 vCPU-hours."]}}